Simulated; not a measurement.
{"formula": "KWF5", "space_group": "C2/c", "property": "relaxed structure and formation energy", "method": {"name": "r²SCAN+U (U = 3 eV on W)", "program": "dft", "known_error": "On oxides and halides with a U in our tests, it missed measured formation enthalpies by 0.03 eV per atom and volumes by 1% on average. Its competing phases and elements may have used any of our builds. Put on one zero, their energies agreed within 0.13 meV per atom in nine of ten, but about one magnetic run in fifty ended in another state."}, "notes": ["The values with spin–orbit coupling rest on a further run, with no atom moved and the spins started along c. All the others leave it out.", "The hull is built from a list of measured and predicted phases of these elements, in the same method. Most of those were relaxed by a learned potential and then loosely by DFT, which in a few left the potential's cell as it was.", "The energies of the metals with a U, and of O₂, F₂ and Cl₂, each have a shift that is fitted to measured formation enthalpies.", "In our tests on fluorides of Cr and Co, the method favoured the metal's higher valence by about 0.2 eV per metal atom, which bears on the energy above the hull.", "A label such as F1 counts that element's sites, in the structure's order.", "The formation energy is relative to bcc K, W's fitted energy and F₂'s fitted energy.", "Our list of phases has no other structure of this formula, so none was compared.", "The formation energy isn't corrected for spin–orbit coupling.", "The gap in r²SCAN+U may be too narrow, but a U on Mo or W can also open a gap in a crystal that is really a metal.", "The magnetic orders were compared without spin–orbit coupling, which is strong on W, and can change which is lowest.", "r²SCAN+U can choose the wrong magnetic order, or give one to a crystal that really has none."], "caution": "Some of these results are doubtful; see the notes after them.", "structure": {"cell": {"a": 9.971, "b": 7.339, "c": 8.012, "beta": 115.18}, "sites": [["K", "4e", 0, 0.4647, 0.25], ["W", "4a", 0, 0, 0], ["F", "4e", 0, 0.0759, 0.25], ["F", "8f", 0.0108, 0.262, 0.9692], ["F", "8f", 0.2136, 0.0145, 0.6152]], "relaxed_in": "r²SCAN+U (U = 3 eV on W)", "before_relaxation": {"source": "a calculated one from the Alexandria database", "space_group": "C2/c", "cell": {"a": 9.968, "b": 7.463, "c": 8.261, "beta": 113.27}, "sites": [["K", "4e", 0, 0.4711, 0.25], ["W", "4a", 0, 0, 0], ["F", "4e", 0, 0.059, 0.25], ["F", "8f", 0.0078, 0.2645, 0.9729], ["F", "8f", 0.2154, 0.0107, 0.6041]]}}, "values": {"formation_energy_eV_per_atom": -2.867, "energy_above_hull_meV_per_atom": 16, "band_gap_eV": 2.73, "gap_is_direct": false, "least_direct_gap_eV": 2.75, "density_g_per_cm3": 3.98, "volume_Å3_per_atom": 18.95, "magnetic_order": "antiferromagnetic", "kind_of_order_is_decided_in_this_method": true, "net_moment_μB_per_formula_unit": 0.0, "band_gap_with_spin_orbit_eV": 2.66, "dimensions_of_bonding": 3, "is_polar": false, "nearest_neighbours_Å": {"W–F": 1.93, "K–F": 2.59}, "neighbours": {"K": "7 F at 2.59 to 2.85 Å [distorted KF₇ pentagonal bipyramid]", "W": "6 F (2 at 1.93, 2 at 1.95 and 2 at 2.08 Å) [WF₆ octahedron, angles 83 to 97°]", "F1": "2 W at 2.08 Å (149° apart) and 1 K at 2.85 Å", "F2": "1 W at 1.95 Å and 2 K at 2.64 and 2.74 Å", "F3": "1 W at 1.93 Å and 1 K at 2.59 Å"}, "shortest_distances_of_other_pairs_Å": {"K–W": 3.96}, "lowest_mixture_of_other_formulas": [{"formula": "KWF6", "space_group": "P-1", "share_of_atoms": 0.686, "formation_energy_eV_per_atom": -2.947, "structure_is_by_analogy": true}, {"formula": "K2WF7", "space_group": "P2_1/c", "share_of_atoms": 0.286, "formation_energy_eV_per_atom": -3.019, "structure_is_by_analogy": true}, {"formula": "W", "share_of_atoms": 0.029}], "energy_above_that_mixture_meV_per_atom": 16}, "notes_on_the_results": {"notes": ["DFT reaches this structure both by itself and after a learned potential has taken the relaxation's first steps. No distortion of lower symmetry was looked for, except any that an order of spins or orbitals brings, so the crystal may be unstable against one.", "Through its 6 F, W shares corners with 2 W (W–F–W 149°). That count leaves out K.", "The lowest calculated mixture of competing phases rests on the fitted energy of W, with which that metal's compounds are usually off by 0.1 eV for each of its atoms, and seldom by over 0.3. Alloys and other metal-rich compounds of W are left out in r²SCAN+U, and one of them might lower the mixture.", "Occupations of the d shells' natural orbitals, out of 1 for each spin, with U = 3 eV on W: W, majority 0.98 × 2, 0.30, 0.23, 0.22 and minority 0.27, 0.22, 0.18, 0.14, 0.12.", "The electrons with a U may settle in several states, and this is the lowest that a search found in this cell.", "The band gap is indirect, from the zone-boundary point k = (0.5, 0.5, −0.5) to the zone-boundary point k = (0.5, 0.5, 0). The least direct gap lies at a point near k = (0.21, 0.34, 0.41). Here k is in the reciprocal axes of the conventional cell."]}, "run_times": {"relaxation_and_ground_state": ["The learned potential PET-MAD, first guess at the structure, which DFT may not use (14 atoms): 20 s on 4 vCPUs (AMD EPYC).", "r²SCAN+U single point, 13 runs (14 atoms): from 13 s (18 k-points, spin-polarised, light settings) to 42 s (144 k-points) on 4 vCPUs (Intel Xeon), summing to 5.0 min.", "r²SCAN+U single point, 8 runs (spin-polarised): from 5 s (28 atoms, 24 k-points, light settings) to 29 s (14 atoms, 144 k-points) on 16 vCPUs, summing to 2.0 min.", "r²SCAN+U search for the lowest filling of the orbitals, 3 runs (14 atoms, 12 k-points, spin-polarised, light settings): 21 s to 4.5 min each on 4 vCPUs (Intel Xeon), summing to 8.3 min.", "r²SCAN+U relaxation, 3 runs (14 atoms): from 17 s (36 k-points, 12 steps) to 40 s (45 k-points, spin-polarised, 14 steps) on 16 vCPUs (Intel Xeon), summing to 81 s.", "r²SCAN+U single point with band energies, 3 runs (14 atoms, spin-polarised): from 5 s (30 k-points, bands at 21 k-points) to 51 s (144 k-points, bands at 134 k-points) on 16 vCPUs, summing to 94 s.", "r²SCAN+U+SOC single point with band energies (14 atoms, 30 k-points, bands at 21 k-points): 24 s on 16 vCPUs (Intel Xeon).", "Together these used 2.3 vCPU-hours."]}}